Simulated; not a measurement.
{"reaction": "HfF4(OH2) → HfF4 + H2O", "what": "Loss of OH2 from aquatetrafluorohafnium as a neutral molecule, in the gas", "ligands": {"OH2": "aqua"}, "about": "Each species is calculated as one uncharged molecule in vacuum, in its lowest form found, whatever its form in a real solid, liquid or vapour. Molecules are chosen to fill series, and some have never been made.", "series": ["Loss of OH2 from MF4(OH2) as a neutral molecule, in the gas", "Loss of L from HfF4L as a neutral molecule, in the gas", "Loss of OH2 from Hf(OH2)Z4 as a neutral molecule, in the gas"], "method": {"program": "The DFT code, in Gaussian basis sets, with all electrons and scalar relativity (X2C).", "structures": "Shapes, conformers and spins were searched with the learned potential OrbMol-v2. The lowest few of each spin were then relaxed in PBE0-D3(BJ), which also gave the harmonic vibrations. That used x2c-TZVPPall on C and H, and the energies' basis on other atoms.", "energies": "Single points on those structures, each with a search for lower electronic states, in x2c-TZVPPall (quadruple zeta from K on) with added diffuse functions, and with no counterpoise correction. Open shells are unrestricted, and so is a singlet where that lowers it. Each species has the spin that is lowest in ωB97M-V, which is the main method. ωB97M(2) is a double hybrid.", "CCSD(T)": "On restricted Hartree–Fock orbitals, in x2c-TZVPPall, plus MP2's change on going to x2c-QZVPPall with added diffuse functions. Hf to Hg instead have cc-pwCVTZ-PP and cc-pwCVQZ-PP, with core potentials. The valence is correlated, with any shells just under it, and the rest is frozen. It isn't extrapolated to a complete basis.", "thermal_terms": "An ideal gas at 1 bar, of rigid rotors with PBE0-D3(BJ)'s unscaled harmonic vibrations. The entropy of modes under about 100 cm⁻¹ is damped by Grimme's formula. Only one conformer counts, so entropies and free energies of floppy molecules are rough. All the methods share these terms, and the spin–orbit shift.", "charges_and_bond_orders": "Intrinsic charges and spin populations come from the DFT code's own form of intrinsic atomic orbitals, and bond orders are Wiberg–Mayer indices in similar orbitals.", "spin_orbit_coupling": "Its shift is that of self-consistent two-component PBE0, in a triple-zeta basis with spin–orbit core potentials on heavy atoms. A light degenerate radical has its first-order lowering instead, and a free F, Cl or Br atom has its hydride's shift plus that lowering (an atom's from the DFT code's built-in PBE atom)."}, "check_against_measurements": "This reaction counts as unchecked, as the check had too few cases like it. On 25 measured binding enthalpies of neutral ligands (mostly CO on transition metals, and amines and ethers on group 13), ωB97M-V is off by a mean of 13 kJ/mol (12%), and misses the marks that were set beforehand.", "check_of_the_search": "Of 139 random reactions that were searched again, with 2.5 times the effort and other random starts, 0 of 263 species and 2 of 32 saddles came out over 4 kJ/mol lower. The largest fall in a barrier was 41 kJ/mol (13%). The reaction enthalpies moved by a mean of 0.1 kJ/mol (0.04%). That leaves out 1 whose repeat hadn't ended.", "products_less_reactants": {"enthalpy_at_298_K_kJ_per_mol": {"ωB97M-V": 73.5, "PBE0-D3(BJ)": 67.1, "r²SCAN-D4": 72.6, "ωB97M(2)": 73.2, "CCSD(T)": 72.7}, "agreement": "The 5 values agree on its sign. They span 6 kJ/mol, or 9% of ωB97M-V's.", "its_parts_kJ_per_mol": {"ωB97M-V electronic energy": 80.5, "spin–orbit shift": -0.2, "PBE0-D3(BJ) zero-point energy": -9.1, "heating to 298 K": 2.3}, "PBE0-D3(BJ)_entropy_at_298_K_J_per_mol_K": 118, "ωB97M-V_Gibbs_energy_at_1_bar_kJ_per_mol": {"298 K": 38, "500 K": 14, "700 K": -9}, "D3(BJ)_dispersion's_part_of_PBE0's_value_kJ_per_mol": 4.6}, "the_broken_bond_in_PBE0-D3(BJ)": {"ligand": "OH2", "distances_Å": {"Hf–O": 2.363}, "bond_order": 0.27, "relaxed_force_constant_N_per_m": 67, "ligand's_intrinsic_charge_e": 0.14, "ligand's_Bader_charge_e": 0.06, "electronic_energy_to_part_the_unrelaxed_fragments_kJ_per_mol": 94, "their_relaxation_afterwards_kJ_per_mol": {"the rest": -20, "the ligand": -1}}, "ceilings_on_the_rate": {"method": "A rough ceiling, as no path was searched: the equilibrium constant, times the rate at which the two products would rejoin if every collision of hard spheres 5 Å across did so, and at most kT/h. A barrier to rejoining, a change of spin or the need to line up makes the real rate lower, perhaps by powers of ten. It's the forward rate alone, in the high-pressure limit, so a small molecule at a reactor's pressure can be far slower, and a surface far faster. The rates aren't checked against measurements, and an error of 10 kJ/mol changes one 8-fold at 300 °C. The methods share their entropies, whose error can be tenfold too, and isn't in the spread.", "200 °C": {"log10_of_the_rate_per_s": {"ωB97M-V": 8.1, "PBE0-D3(BJ)": 8.8, "r²SCAN-D4": 8.2, "ωB97M(2)": 8.1, "CCSD(T)": 8.2}, "spread_across_methods_in_powers_of_ten": 0.7, "in_ωB97M-V": {"set_by": "the products' parting", "ΔH_kJ_per_mol": 71, "log10_of_the_prefactor_of_exp(−ΔH/RT)_per_s": 15.9}}, "300 °C": {"log10_of_the_rate_per_s": {"ωB97M-V": 9.4, "PBE0-D3(BJ)": 10.0, "r²SCAN-D4": 9.5, "ωB97M(2)": 9.5, "CCSD(T)": 9.5}, "spread_across_methods_in_powers_of_ten": 0.6, "in_ωB97M-V": {"set_by": "the products' parting", "ΔH_kJ_per_mol": 70, "log10_of_the_prefactor_of_exp(−ΔH/RT)_per_s": 15.8}}, "400 °C": {"log10_of_the_rate_per_s": {"ωB97M-V": 10.4, "PBE0-D3(BJ)": 10.9, "r²SCAN-D4": 10.4, "ωB97M(2)": 10.4, "CCSD(T)": 10.4}, "spread_across_methods_in_powers_of_ten": 0.5, "in_ωB97M-V": {"set_by": "the products' parting", "ΔH_kJ_per_mol": 69, "log10_of_the_prefactor_of_exp(−ΔH/RT)_per_s": 15.7}}}, "species": [{"species": "HfF4(OH2)", "name": "aquatetrafluorohafnium", "formula": "H2F4HfO", "spin": "singlet", "starts_relaxed": {"by the learned potential": 40, "by DFT, until clearly higher": 4}, "in_PBE0-D3(BJ)": {"bonds_to_the_centre": [{"ligand": "F", "count": 2, "distances_Å": {"Hf–F": 1.895}, "bond_order": 0.84, "relaxed_force_constant_N_per_m": 418, "ligand's_intrinsic_charge_e": -0.49}, {"ligand": "F", "count": 2, "distances_Å": {"Hf–F": 1.915}, "bond_order": 0.77, "relaxed_force_constant_N_per_m": 354, "ligand's_intrinsic_charge_e": -0.53}, {"ligand": "OH2", "count": 1, "distances_Å": {"Hf–O": 2.363}, "bond_order": 0.27, "relaxed_force_constant_N_per_m": 67, "ligand's_intrinsic_charge_e": 0.14}], "angles_degrees": {"F–Hf–F": [100, 103, 115, 120], "F–Hf–O": [76, 86, 172]}, "centre's_charge_e": {"intrinsic": 1.93, "Bader": 2.83}, "dipole_moment_D": 4.74, "highest_filled_level_eV": -11.07, "orbital_gap_eV": 9.96, "zero_point_energy_kJ_per_mol": 86.8, "entropy_at_298_K_J_per_mol_K": 398, "strongest_harmonic_infrared_bands_[cm⁻¹,km/mol]": [[394, 230], [630, 191], [643, 185], [1627, 108], [3932, 148]], "atoms_Å": "Hf 0.000 0.000 0.000; F -1.478 0.140 -1.178; F 0.877 -1.529 -0.749; F 0.898 1.647 -0.268; F -0.921 -0.153 1.672; O 1.720 -0.478 1.548; H 1.411 -0.599 2.450; H 2.250 -1.245 1.313"}}, {"species": "HfF4", "name": "hafnium tetrafluoride", "formula": "F4Hf", "spin": "singlet", "starts_relaxed": {"by the learned potential": 16, "by DFT, until clearly higher": 3}, "in_PBE0-D3(BJ)": {"bonds_to_the_centre": [{"ligand": "F", "count": 4, "distances_Å": {"Hf–F": 1.887}, "bond_order": 0.84, "relaxed_force_constant_N_per_m": 435, "ligand's_intrinsic_charge_e": -0.5}], "angles_degrees": {"F–Hf–F": [109, 110]}, "centre's_charge_e": {"intrinsic": 1.99, "Bader": 2.82}, "dipole_moment_D": 0.0, "highest_filled_level_eV": -12.18, "orbital_gap_eV": 11.22, "zero_point_energy_kJ_per_mol": 21.0, "entropy_at_298_K_J_per_mol_K": 327, "strongest_harmonic_infrared_bands_[cm⁻¹,km/mol]": [[166, 71], [661, 463]], "atoms_Å": "Hf 0.000 0.000 0.000; F 1.370 -1.040 -0.776; F 0.581 1.788 0.159; F -0.416 -0.680 1.710; F -1.536 -0.066 -1.095"}}, {"species": "H2O", "name": "water", "formula": "H2O", "smiles": "O", "spin": "singlet"}], "run_times": ["search over shapes, conformers and spins, with the learned potential OrbMol-v2, 3 runs (3 to 8 atoms): 13 to 72 s each on 4 vCPUs (AMD EPYC).", "PBE0-D3(BJ) relaxations and vibrations, in the DFT code, 3 runs (3 to 8 atoms): 7 to 961 s each on 4 vCPUs (AMD EPYC).", "single points in four functionals, with PBE0's charges and bond orders, in the DFT code, 3 runs (3 to 8 atoms): 13 to 101 s each on 4 vCPUs (AMD EPYC).", "PBE0 single points without and with spin–orbit coupling, in the DFT code, 3 runs (3 to 8 atoms): 3 to 9 s each on 4 vCPUs (AMD EPYC).", "CCSD(T) in a triple-zeta basis, and MP2 in a quadruple-zeta one, in the DFT code (8 atoms): 67 s on 16 vCPUs (AMD EPYC).", "CCSD(T) in a triple-zeta basis, and MP2 in a quadruple-zeta one, in the DFT code (5 atoms): 28 s on 8 vCPUs (AMD EPYC).", "CCSD(T) in a triple-zeta basis, and MP2 in a quadruple-zeta one, in the DFT code (3 atoms): 3 s on 4 vCPUs (AMD EPYC).", "PBE0-D3(BJ) single points of the two unrelaxed fragments, in the DFT code (5 atoms): 9 s on 4 vCPUs (AMD EPYC)."]}